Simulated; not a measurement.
{"formula": "La2CoAlO6", "space_group": "R-3", "property": "electronic permittivity and Born charges", "method": {"name": "HSE06 perturbation theory, with the ions held, on the structure from r²SCAN+U (U = 2.3 eV on Co)", "program": "dft", "known_error": "In our tests of HSE06 on 19 crystals without moments, the electronic permittivity was typically 2% from the measured one, and at worst 35% too low."}, "notes": ["The indices and the reflectance, at normal incidence, hold well below the gap and above the vibrations, and the polarisability is by Clausius and Mossotti's relation. A single permittivity is a mean over directions, and the single index and the reflectance follow from the mean electronic permittivity. The principal indices are listed lowest first, and the birefringence is their spread.", "Tensors have x along a and y in the plane of a and b, and a Born tensor is that of the atom at its site's listed position, with a row for each direction of the field.", "The structure's stability wasn't tested in HSE06.", "The remaining notes are on the crystal's structure and ground state.", "In a compound of low-spin Fe, Co or Ni without moments, the gap in r²SCAN+U can be too wide as well as too narrow."], "caution": "The crystal's structure or ground state is in some doubt; see the notes after the results.", "structure": {"cell": {"a": 5.379, "c": 13.082}, "sites": [["La", "6c", 0, 0, 0.2498], ["Co", "3a", 0, 0, 0], ["Al", "3b", 0, 0, 0.5], ["O", "18f", 0.002, 0.4641, 0.2495]], "relaxed_in": "r²SCAN+U (U = 2.3 eV on Co)", "starting_structure": "a calculated one from the Alexandria database"}, "values": {"electronic_permittivity": 4.8, "refractive_index": 2.19, "principal_refractive_indices": [2.179, 2.198, 2.198], "birefringence": 0.019, "reflectance_below_the_gap": 0.139, "electronic_polarisability_Å3_per_formula_unit": 14.6, "electronic_permittivity_tensor": [[4.83, 0, 0], [0, 4.83, 0], [0, 0, 4.75]], "born_charges_e": [{"site": "La", "mean": 4.36, "tensor": [[4.41, -0.05, 0], [0.05, 4.41, 0], [0, 0, 4.24]]}, {"site": "Co", "mean": 2.28, "tensor": [[2.31, 0.15, 0], [-0.15, 2.31, 0], [0, 0, 2.22]]}, {"site": "Al", "mean": 3.73, "tensor": [[3.74, 0.19, 0], [-0.19, 3.74, 0], [0, 0, 3.71]]}, {"site": "O", "mean": -2.45, "tensor": [[-2.62, -0.2, 0.33], [-0.12, -2.33, 0.14], [0.32, 0.17, -2.4]]}]}, "ground_state": {"method": "r²SCAN+U", "program": "dft", "energy_above_hull_meV_per_atom": 0, "magnetic_order": "none"}, "notes_on_the_results": {"notes": ["The remaining notes are on the crystal's structure and ground state.", "In its magnetic order, a distortion shifts atoms by up to 0.02 Å, which is averaged out in the structure that is given."]}, "run_times": {"this_property": ["HSE06 single point (10 atoms, 48 k-points): 22 s on 16 vCPUs (Intel Xeon).", "HSE06 DFPT permittivity and Born charges with their ground state (10 atoms, 48 k-points, further k-points of its own for the field's response): 36 s on 16 vCPUs (AMD EPYC).", "Together these used 15 vCPU-minutes."]}}